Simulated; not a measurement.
{"material": "amorphous C₅₂H₃₇Si₁₁ at 1.723 g/cm³", "nominal_atomic_percent": {"C": 52.0, "H": 37.0, "Si": 11.0}, "how_its_cells_were_made": "Learned potentials (NEPs) cooled 6 melts of about 135 atoms (starting temperature 3600 to 3900 K) at 7.8 to 34 K/ps, at the stated density. Of several coolings of each, the amorphous one of lowest energy was annealed by the learned potential PET-MAD. The amorphous ones were 5 from NEP89. VASP, in r²SCAN+rVV10 without spin, then relaxed each glass's atoms at 0 K. Springs hindered gas molecules from forming while it was hot. The density is an input. So fast a quench leaves far more dangling bonds than a real film has, and the composition may really crystallise or unmix.", "remarks": ["Some of these results are doubtful; see the notes after them."], "cell": "Number 4 of 5. One cell's values scatter about the glass's.", "atoms_in_the_cell": {"C": 70, "H": 50, "Si": 14}, "structure": {"method": "A learned potential's quench, last relaxed in r²SCAN+rVV10 by our DFT code.", "cubic_cell_side_angstrom": 10.737, "positions_angstrom": {"C": [[3.37, 6.2, 3.2], [2.05, 7.65, 6.25], [5.44, 0.57, 7.82], [4.62, 0.96, 0.16], [5.05, 7.76, 9.08], [2.2, 7.14, 3.17], [4.68, 8.92, 8.16], [7.46, 10.14, 0.71], [6.06, 2.93, 7.52], [1.66, 6.23, 6.14], [9.67, 7.07, 1.62], [6.46, 6.73, 5.69], [0.24, 9.11, 2.6], [0.13, 7.75, 2.05], [5.91, 3.44, 10.57], [1.0, 1.15, 3.09], [5.82, 2.16, 2.78], [5.4, 7.23, 6.5], [7.18, 5.08, 7.36], [8.36, 5.14, 0.65], [1.36, 0.16, 10.14], [2.41, 8.52, 5.29], [10.15, 7.68, 9.26], [9.61, 10.18, 6.45], [4.6, 7.11, 3.2], [9.54, 6.62, 9.85], [1.33, 2.6, 3.13], [4.48, 6.32, 7.2], [9.36, 1.76, 2.88], [5.46, 1.88, 8.25], [6.63, 4.07, 8.18], [5.93, 0.27, 6.51], [6.85, 4.11, 9.59], [9.33, 6.33, 0.52], [6.49, 3.99, 5.34], [5.39, 8.59, 6.86], [0.26, 3.48, 3.24], [8.6, 5.77, 9.13], [1.25, 6.91, 2.15], [1.58, 5.81, 1.16], [8.56, 7.27, 4.51], [2.16, 8.35, 3.87], [6.83, 9.12, 4.98], [3.29, 0.38, 3.88], [7.57, 0.84, 0.38], [9.75, 3.11, 6.66], [2.2, 2.63, 6.43], [1.89, 0.09, 3.39], [2.22, 6.59, 10.73], [1.47, 9.47, 3.26], [4.61, 10.48, 10.05], [8.77, 1.36, 10.41], [6.04, 9.58, 6.1], [7.15, 10.02, 3.88], [1.4, 0.63, 8.7], [10.54, 8.98, 9.88], [4.95, 10.28, 8.75], [4.34, 6.57, 8.52], [6.28, 2.77, 6.14], [10.35, 0.75, 2.84], [7.9, 4.91, 10.0], [9.67, 3.07, 3.14], [2.71, 3.23, 3.0], [2.66, 3.59, 7.25], [7.25, 7.7, 5.07], [9.99, 10.13, 2.55], [8.15, 5.96, 7.84], [1.26, 9.39, 10.17], [6.21, 1.4, 5.67], [6.75, 5.21, 5.98]], "H": [[10.22, 3.25, 7.64], [7.97, 9.52, 10.7], [3.6, 8.86, 7.98], [1.56, 9.01, 0.41], [8.88, 3.81, 3.22], [6.14, 7.62, 9.08], [4.67, 7.71, 2.28], [3.32, 0.46, 4.98], [1.94, 8.96, 9.43], [10.15, 9.73, 9.19], [3.87, 0.88, 0.95], [10.13, 7.7, 8.18], [1.72, 1.72, 6.75], [0.96, 10.63, 8.03], [6.41, 9.8, 0.73], [10.0, 9.11, 0.08], [1.43, 6.94, 10.06], [8.53, 6.74, 7.21], [2.23, 0.5, 10.69], [9.68, 1.3, 0.28], [9.68, 0.29, 7.14], [8.36, 1.51, 2.54], [9.37, 7.98, 4.74], [8.74, 2.74, 6.79], [2.08, 8.02, 7.27], [10.32, 2.39, 6.07], [9.73, 4.06, 6.14], [9.24, 10.54, 5.49], [2.44, 0.77, 8.38], [1.21, 5.98, 5.18], [8.96, 0.77, 9.5], [1.4, 3.23, 9.84], [0.47, 4.54, 3.36], [3.97, 10.29, 3.65], [8.92, 4.27, 1.04], [10.59, 9.73, 6.31], [8.65, 2.4, 10.11], [4.16, 9.63, 10.55], [8.92, 9.44, 6.86], [2.64, 9.52, 5.64], [4.75, 7.94, 10.12], [5.53, 6.56, 3.32], [0.72, 5.24, 0.82], [4.57, 7.79, 4.04], [0.96, 5.95, 6.94], [2.23, 2.75, 5.35], [0.5, 0.58, 10.67], [8.84, 6.28, 4.89], [2.73, 7.46, 0.39], [0.86, 1.56, 8.54]], "Si": [[3.04, 4.81, 1.89], [8.16, 9.57, 2.39], [4.56, 2.42, 9.75], [6.59, 0.96, 3.98], [3.23, 5.14, 6.38], [3.48, 5.61, 9.79], [6.92, 5.52, 1.89], [5.96, 3.97, 3.53], [6.19, 1.86, 0.85], [2.65, 3.58, 9.11], [3.73, 4.58, 4.2], [5.03, 4.93, 0.63], [4.04, 2.01, 3.3], [8.21, 7.29, 2.7]]}}, "density": {"method": "It's an input.", "g_per_cm3": 1.72}, "pressure": {"method": "The static pressure at that density, in r²SCAN+rVV10 by our DFT code.", "known_error": "It was within 1.5 GPa of VASP's in 19 films. It depends on the quench, and isn't a prediction of a deposited film's stress.", "gpa": 0.5}, "thermal_conductivity": {"method": "Calculated by the harmonic theory of Allen and Feldman, in r²SCAN+rVV10 without spin, by our plane-wave PAW DFT code. That relaxed the cell's atoms again at its volume, to 0.003 eV/Å, and found its force constants by perturbation theory, at 500 eV and the k-point (¼, ¼, ¼). They were interpolated to 4×4×4 wavevectors. The long-ranged forces of the Born charges are left out in this cell, where the filled and empty levels at that k-point, which may be a defect's, lie within 0.5 eV, and the levels there are smeared by 0.05 eV. A mode's diffusivity sums its couplings to the others by the heat flux, and we gave that sum's delta function a Gaussian's standard deviation of 2.1 meV, which is four spacings of the lower half of the modes. The modes have Bose–Einstein statistics, and the structure is frozen at every temperature. Anharmonicity, the long free paths of sound waves, any electrons' heat and a film's interfaces are left out.", "known_error": "It failed its check, and can read far too low. For 17 films of silicon nitride, silicon and carbon at room temperature, it gave a median 0.7 of the measured value, and 0.4 to 1.0 for eight in ten. It told them apart no better than one constant does. Hydrogenated silicon came out at a third of the measured value, and a bulk diamond-like carbon at under a tenth. Three carbon films read 0.8 to 1.5 at room temperature, and 0.4 to 0.9 at 100 K.", "at_300_k_w_per_m_k": 0.708, "along_x_y_and_z_at_300_k_w_per_m_k": [0.508, 0.985, 0.629], "by_temperature_w_per_m_k": {"100 K": 0.313, "150 K": 0.454, "200 K": 0.561, "250 K": 0.644, "300 K": 0.708, "400 K": 0.797, "500 K": 0.854, "600 K": 0.891}}, "notes_on_the_results": {"remarks": ["1 of the 6 melts ended with crystallites or stacked layers, and is left out.", "The cells together hold free molecules, which a real film might lose: 2 CH4."]}, "run_times": ["r²SCAN+rVV10 relaxation, perturbation theory and Allen–Feldman sums in our DFT code (134 atoms): 723 s on 16 vCPUs (AMD EPYC)."]}